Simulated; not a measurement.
{"formula": "BaNdGaO4", "space_group": "P2_12_12_1", "property": "point defect", "of": {"defect": "Ga on Nd's site"}, "method": {"name": "DD-RSH-CAM supercell at one k-point, with the atoms held where r²SCAN left them after a search in PBEsol, and corrected for its size", "program": "VASP 6.6.1, with our DFT code for the band gap and the permittivities, and pydefect 0.10.1 for the correction"}, "notes": ["Charges from +4 to −2 were calculated, in a supercell of 112 atoms whose images lie 12.2 Å apart. There, at one mean-value k-point, away from Γ, VASP relaxed 24 defect structures with PBEsol, and then, with r²SCAN, the best at each charge that the defect held. A relaxation stops, often at its first step in the second functional, once it is predicted to gain under 4 meV more in the first or 8 meV in the second, and that gain is counted. One that runs out of steps may have up to 50 meV left. The size correction (after Kumagai and Oba) uses a static permittivity of 17.2 to 19.2 by axis.", "VASP then ran DD-RSH-CAM on seven of the defect's structures and on the perfect cell, with the atoms held. Those are the states that were stable in r²SCAN or might become so, and the hybrid hasn't tested any other charge. The valence-band top is the perfect cell's highest level, moved by r²SCAN's step from its k-point to the true top, and the gap of 6.7 eV is DD-RSH-CAM's by our DFT code. The 4f electrons of Nd are held in the core, so any band edge, level or trapping that they would bring is left out. DD-RSH-CAM's share of exact exchange falls from 100% at short range to 25% at long range, which is the inverse of the crystal's electronic permittivity, and is half way between at 0.3 Å.", "An electron that might trap itself beside it wasn't sought. This Ga has no valence electron left to give once the defect's charge is 0, so at +2 the further holes are on the host's atoms. Only the nearest neighbours are listed, so longer bonds may be left out.", "The remaining notes are on the crystal's structure and ground state.", "Nd is calculated as trivalent, with its 4f electrons held in the core, so their moment and levels are left out. Its PAW file is pslibrary's, regenerated with an added f projector that was set by agreement with VASP.", "The gap in r²SCAN is usually too narrow, but the 4f levels that are left out, above all Pr's and Tb's, can really lie inside a wide gap, and make the real one narrower still."], "caution": "Some of these results are doubtful; see the notes after them.", "structure": {"cell": {"a": 5.861, "b": 7.113, "c": 9.942}, "sites": [["Ba", "4a", 0.0058, 0.0797, 0.4211], ["Nd", "4a", 0.0136, 0.2476, 0.7996], ["Ga", "4a", 0.0134, 0.5347, 0.4172], ["O", "4a", 0.0009, 0.9017, 0.9227], ["O", "4a", 0.1648, 0.7504, 0.4707], ["O", "4a", 0.2436, 0.4469, 0.3036], ["O", "4a", 0.2445, 0.9859, 0.183]], "relaxed_in": "r²SCAN", "starting_structure": "a measured one from the Crystallography Open Database"}, "values": {"host_band_gap_eV": 6.75, "stable_charges": null, "transition_levels": [{"charges": "+3/+2", "above_valence_band_eV": null, "below_conduction_band_eV": null}, {"charges": "+2/+1", "above_valence_band_eV": null, "below_conduction_band_eV": null}, {"charges": "+1/0", "above_valence_band_eV": 1.71, "below_conduction_band_eV": 5.04}, {"charges": "0/-1", "above_valence_band_eV": 4.45, "below_conduction_band_eV": 2.29}, {"charges": "-1/-2", "above_valence_band_eV": 4.48, "below_conduction_band_eV": 2.27}]}, "ground_state": {"method": "r²SCAN", "program": "our DFT code", "energy_above_hull_meV_per_atom": 0, "magnetic_order_without_4f_moments": "none"}, "notes_on_the_results": {"notes": ["The study in r²SCAN has these doubts. The closed shell at a charge of +2 came out unstable beside a stable open one, from whose structure it wasn't started. So a lower form or spin of it may have been missed, and its energy and levels aren't settled. By this method a hole also traps itself in the perfect crystal, by 0.59 eV, so no more than the rest of its depth binds it to the defect. The hybrid ran only on its structures, so a level beside a charge of +2 isn't settled here either.", "As the Fermi level rises through the gap, the defect's charge seems to go from +3 to +2, then +1, then 0, then −1, then −2. (+3/+2) isn't settled, and came out 1.57 eV above the valence-band top and 5.17 eV below the conduction-band bottom. (+2/+1) isn't settled, and came out 1.61 eV above the valence-band top and 5.13 eV below the conduction-band bottom. (+1/0) lies 1.71 eV above the valence-band top and 5.04 eV below the conduction-band bottom. (0/−1) lies 4.45 eV above the valence-band top and 2.29 eV below the conduction-band bottom. (−1/−2) lies 4.48 eV above the valence-band top and 2.27 eV below the conduction-band bottom.", "Counting from the valence-band top, the study from r²SCAN's energies, in HSE06's gap of 5.5 eV, has (+3/+1) unsettled at 0.53 eV; (+1/0) at 0.92 eV; (0/−2) at 3.67 eV. That puts (+1/0) 4.55 eV and (0/−2) 1.80 eV below HSE06's conduction-band bottom. That study's energy at a charge of +1 isn't plain r²SCAN's, whose self-interaction tends to spread a carrier. The trapped hole's energy is taken from its orbital, as calculated in the same structure without that carrier. Not all of that study's levels are settled.", "At a charge of 0, it has 5 O at 1.94 to 2.06 Å, where Nd had 8 O at 2.34 to 2.75 Å (of which 3 O are now 3.19 to 3.52 Å away), and lies 0.7 Å off the site. At a charge of −1, with one unpaired electron and 55% of the atoms' spin on one Ga, it has 3 O at 1.90 to 2.00 Å, where Nd had 8 O at 2.34 to 2.75 Å (of which 5 O are now 2.85 to 3.34 Å away), and lies 0.7 Å off the site. At a charge of +1, with one unpaired electron and 78% of the atoms' spin on one O, it has 5 O at 1.95 to 2.04 Å, where Nd had 8 O at 2.34 to 2.75 Å (of which 3 O are now 3.14 to 3.39 Å away), and lies 0.7 Å off the site, and 2 O atoms have moved 0.6 to 0.7 Å towards the defect's site. At a charge of −2, it has 3 O at 2.06 to 2.44 Å, where Nd had 8 O at 2.34 to 2.75 Å (of which 5 O are now 2.95 to 3.27 Å away), and lies 0.4 Å off the site. At a charge of +2, it has 5 O at 1.93 to 2.14 Å, where Nd had 8 O at 2.34 to 2.75 Å (of which 3 O are now 2.58 to 3.65 Å away), and lies 0.7 Å off the site, and one O atom has moved 1.8 Å off its site, and two O have formed a bond of 1.50 Å.", "At a charge of +3, DD-RSH-CAM leaves a force of 2.5 eV/Å, net of any in the perfect cell, on an atom, so that state might gain up to some tenths of an eV by relaxing. With self-interaction taken out, the study in r²SCAN traps a hole 0.92 eV from the valence-band top, at a charge of +1. Methods can differ by half an eV or more on such a carrier, even on one structure.", "The charge −1 is stable by only 0.02 eV, which is within this method's error, so it may not be stable at all. In our tests on nine oxides of Zn, Cd or main-group metals, DD-RSH-CAM's gap was always wider than the measured one, by 0.7 eV on average. So this gap may be too wide, and levels may lie nearer one edge or both than is given."], "on_the_method": {"known_error": "This sort of defect wasn't checked systematically, but donors' levels deeper than 0.1 eV were 0.4 eV from measured ones on average, and anion vacancies' 0.2 eV."}}, "run_times": {"this_property": ["Our DFT code, r²SCAN DFPT permittivity and Born charges with their ground state (28 atoms, 24 k-points, 96-point k-mesh for the field's response in a reduced basis): 2.1 min on 16 vCPUs (AMD EPYC).", "Our DFT code, RPA@r²SCAN dielectric matrix at one q-point with its ground state (28 atoms, 2 k-points, 1,729 empty bands, 150 eV screening cutoff): 2.1 min on 16 vCPUs (Intel Xeon).", "Our DFT code, DD-RSH-CAM single point (28 atoms, 18 k-points): 97 s on 16 vCPUs (AMD EPYC).", "Our DFT code, DD-RSH-CAM's screened stand-in single point with band energies (28 atoms, 18 k-points, bands at 2 k-points): 2.5 min on 16 vCPUs (AMD EPYC).", "Our DFT code, r²SCAN single point (28 atoms, 24 k-points): 18 s on 4 vCPUs (AMD EPYC).", "Our DFT code, HSE06 single point with band energies (28 atoms, 18 k-points, bands at 2 k-points): 4.8 min on 16 vCPUs (Intel Xeon).", "Our DFT code, r²SCAN single point with band energies (28 atoms, 60 k-points, bands at 4 k-points): 39 s on 4 vCPUs (AMD EPYC).", "Our DFT code, r²SCAN DFPT Γ-point phonons, permittivity and Born charges with their ground state (28 atoms, 24 k-points, 96-point k-mesh for the field's response in a reduced basis): 17 min on 16 vCPUs (AMD EPYC).", "pydefect, finite-size charge corrections, 39 runs: 2 to 7 s each on 4 vCPUs, summing to 1.9 min.", "Its runs, timed or not, include those on the perfect crystal, and the semilocal search for the defect's structures."]}}